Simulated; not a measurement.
{"fragment": "H", "formula": "H", "covered_by": "Ta*, 27 in the cell, or 17.7 a nm²", "face": "TaSi₂(10-12)", "about": "Part of a network of reactions for the thermal atomic layer deposition of TaSi2 on itself. The slab was cut from the crystal at rev-vdW-DF2's lattice (a = 4.800, c = 6.586 Å), and is 7.6 Å thick, with its lowest 52% of atoms held and Si outermost. In rev-vdW-DF2 it had the lowest surface energy of 24 endings of 6 low-index faces that aren't polar, each in its smallest cell, at chemical potentials midway between those of the film's equilibria with its two neighbouring solids. In rev-vdW-DF2's tests of this slab with Cl, CO and an adatom, a finer k-mesh than the energies' moved an energy of adsorption by up to 0.009 eV (0.6%), a wider cell (where the site was the same) by 0.01 eV (0.7%), and more held layers by 0.06 eV (3.8%), where the percentages are of those energies' mean size.", "method": "Plane-wave PAW DFT in our DFT code. rev-vdW-DF2 made the structures and vibrations, from starts that learned potentials proposed, and r²SCAN+rVV10, optB88-vdW and RPBE are single points on those structures. optB88-vdW is close kin to rev-vdW-DF2, so their agreement shows little. RPBE has no dispersion, so it binds large fragments too weakly, to the slab and to each other. A star marks what is adsorbed. Energies are electronic, with no zero-point energy unless they say so. PET-MAD ran with D3 dispersion. The slab is Ta27Si60, with its lowest 45 atoms held, in a cell of 1.53 nm² by 25 Å, with a dipole correction. Its k-mesh is 2×2 shifted for structures and 3×3 shifted for energies, which are extrapolated from a Gaussian smearing of 0.2 eV. Each energy had a search for lower electronic states. rev-vdW-DF2's also tested for a magnet, and the other methods have spin only where it found one. In a bond or a structure the slab's atoms are marked (s) and the layer's (l), and z is from the slab's highest atom under the layer alone. Atoms count as bonded within 1.22 times the sum of their covalent radii plus 0.1 Å, and hollows of different stacking aren't told apart. Wavenumbers are with the slab held still, so by the reduced mass the stretch of a bond to one of its atoms is too low, by up to about half where that atom is much the lighter. The layer is held still too, so the stretch of a heavy atom's bond to one of its light atoms can be several times too low. The layer serves as the surface. Its atoms stay near their places in the lowest arrangement found in which all touch the slab, and none of the slab's moves by over about 1.8 Å. Each energy is taken against that layer alone. Whatever the equation names is added to the whole layer. Whether such a layer would form, or last at a process's temperature, isn't tested here.", "the_layer_alone_in_rev-vdW-DF2": {"copies_by_their_bonds": {"Ta to 1 Si": 9, "Ta to 3 Si and 1 Ta": 4, "Ta to 3 Si and 2 Ta": 3, "Ta to 2 Si and 1 Ta": 3, "Ta to 4 Si and 3 Ta": 3, "Ta to 5 Si and 2 Ta": 3, "Ta to 2 Si": 2}, "contacts_of_bonding_length_between_copies": {"Ta–Ta": 88}, "it_rebuilds_the_face": "It moves atoms of the slab by up to about 1.7 Å."}, "known_errors": ["Against 9 binding energies of H, O and small molecules on Ru, Rh and Ir, derived from measurements, the mean absolute error was 0.33 eV (29% of the mean size) in rev-vdW-DF2, 0.49 (43%) in r²SCAN+rVV10, 0.33 (29%) in optB88-vdW and 0.29 (25%) in RPBE. In rev-vdW-DF2, all of them were too strong. RPBE's error is mostly that of NH₃ and two alkanes, which it binds too weakly or not at all. In rev-vdW-DF2, 7 differences between them of over 0.2 eV (0.61 on average) were 25% off, and 100% had the right sign. So rev-vdW-DF2 missed our pass mark (0.2 eV and 25%, with differences under 50% off and 85% right in sign). Trends between faces are barely tested. No measured case had a halogen, a precursor or a large ligand, or was on Mo or a compound.", "That check is of clean faces. Among spectators only two values were checked, water's binding among O on Ru and CO's barrier to burning among O on Rh (with 0.44 of a layer, against the measured 0.5), and the mean absolute error was 0.18 eV (20% of the mean size) in rev-vdW-DF2, 0.33 (37%) in r²SCAN+rVV10, 0.18 (21%) in optB88-vdW and 0.27 (30%) in RPBE. These are too few for a pass.", "A lower arrangement may exist. A fragment that is no step's reactant has seldom had such a start.", "Of 161 random states and tops on covered faces, a search twice as long from another seed found one lower by over 0.1 eV for 29 (18%), by 1.12 eV at most, and only a higher one for 25. It found one for 1 of the 2 that had none.", "In 14 random cases with no spin in the narrower cells, VASP's r²SCAN+rVV10 gave the saddles' heights over their two ends within 0.008 eV of this program's on average (1.0% of their mean size), and 0.04 eV at worst."], "search": "The learned potential PET-MAD relaxed 32 starts. Another learned potential relaxed the lowest again, with more starts. DFT relaxed 5 of the proposed structures.", "reaction": "0.5 H2(g) → H*", "its_energy_eV": {"covered": {"r²SCAN+rVV10": -1.08, "optB88-vdW": -1.01, "RPBE": -0.9, "signs": "agree"}, "clean": {"rev-vdW-DF2": -0.36, "r²SCAN+rVV10": -0.46, "optB88-vdW": -0.33, "RPBE": -0.22}}, "rise_from_the_clean_face_eV": {"rev-vdW-DF2": -0.62, "r²SCAN+rVV10": -0.62, "optB88-vdW": -0.68, "RPBE": -0.68, "range": "0.06 eV, 9% of their mean size (0.06 eV without RPBE)", "signs": "agree"}, "in_rev-vdW-DF2": {"bonded": "H to 2 Ta", "bonded_on_the_clean_face": "H to 1 Si and 1 Ta", "bonds_to_the_slab_Å": {"H1–Ta(l)": [1.96, 1.96]}, "bader_charge_e": -0.56, "work_function_eV": {"the_layer_alone": 4.36, "with_it": 4.38}, "wavenumbers_cm-1": "491 1144 1221", "structure_Å": "H1 0.00 0.00 2.66; Ta(l) -1.36 0.55 1.37; Ta(l) 1.41 -0.54 1.42"}, "run_times": ["a search for a fragment's layers with the learned potential PET-MAD (117 atoms): 2,686 s on 16 vCPUs (AMD EPYC).", "anneals by molecular dynamics, and relaxations with a learned potential, and not DFT (114 atoms): 105 s on one shared H100.", "relaxations with a learned potential, and not DFT, 2 runs (114 to 115 atoms): 2 to 8 s each on one shared H100.", "rev-vdW-DF2 relaxation of a slab in our DFT code, 10 runs (114 to 115 atoms): 218 to 418 s each on 16 vCPUs (AMD EPYC).", "rev-vdW-DF2 single point on a slab in our DFT code, with a search for lower electronic states, 2 runs (114 atoms): 47 to 702 s each on 16 vCPUs (AMD EPYC).", "a search for a fragment's poses with the learned potential PET-MAD (115 atoms): 93 s on 16 vCPUs (Intel Xeon).", "r²SCAN+rVV10 single point on a slab in our DFT code, with a search for lower electronic states, 2 runs (114 to 115 atoms): 282 to 313 s each on 16 vCPUs (AMD EPYC).", "optB88-vdW single point on a slab in our DFT code, with a search for lower electronic states, 2 runs (114 to 115 atoms): 105 to 141 s each on 16 vCPUs (AMD EPYC).", "RPBE single point on a slab in our DFT code, with a search for lower electronic states, 2 runs (114 to 115 atoms): 88 to 102 s each on 16 vCPUs (AMD EPYC).", "a run of our DFT code that needed more memory, 2 runs (115 atoms): 358 to 511 s each on 16 vCPUs (AMD EPYC).", "rev-vdW-DF2 single point on a slab in our DFT code, with a search for lower electronic states, 2 runs (115 atoms): 367 to 429 s each on 32 vCPUs (AMD EPYC, Intel Xeon).", "rev-vdW-DF2 force constants of an adsorbate by finite differences in our DFT code (115 atoms): 201 s on 16 vCPUs (AMD EPYC)."]}